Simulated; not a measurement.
{"formula": "LaMgRhSn2", "space_group": "P4/nmm", "property": "Mössbauer parameters", "of": {"nucleus": "119Sn"}, "method": {"name": "r²SCAN", "program": "dft", "known_error": "In our tests its isomer shifts missed 27 measured ones by 0.12 mm/s on average, and its splittings were typically a quarter off, and too large for tin(II)."}, "notes": ["The parameters are for atoms at rest. Velocities are for the γ ray of 23.87 keV. The splitting has the sign of eQVzz, for the excited level's tabulated quadrupole moment Q of −132 mb (Stone, IAEA, INDC(NDS)-0833, 2021). A site's number counts its element's sites in the structure's order.", "The isomer shift is against CaSnO₃ or SnO₂, from the density at the nucleus by a straight line that is fitted to the measured shifts of 27 sites. How well it ranks similar crystals hasn't been tested.", "Spin–orbit coupling is left out, which can move the gradients at and beside Sn. In our tests it moved some heavy elements' by next to nothing, and Bi's in Bi₂Se₃ by over half."], "values": {"sites": {"Sn1": {"isomer_shift_mm_per_s": 1.64, "quadrupole_splitting_mm_per_s": 0.74, "Vzz_1e21_V_per_m2": -8.96, "asymmetry": 0, "Vzz_axis": "along c"}, "Sn2": {"isomer_shift_mm_per_s": 1.82, "quadrupole_splitting_mm_per_s": 0.11, "Vzz_1e21_V_per_m2": -1.28, "asymmetry": 0, "Vzz_axis": "along c (towards a neighbouring Rh)"}}, "mean_isomer_shift_mm_per_s": 1.73}, "structure": {"origin_choice": 2, "cell": {"a": 4.575, "c": 11.58}, "sites": [["La", "2c", 0.25, 0.25, 0.275], ["Mg", "2a", 0.75, 0.25, 0], ["Rh", "2c", 0.25, 0.25, 0.6164], ["Sn", "2b", 0.75, 0.25, 0.5], ["Sn", "2c", 0.25, 0.25, 0.8407]], "relaxed_in": "r²SCAN", "starting_structure": "a guess, made by putting other elements into another crystal's structure, and relaxing or resizing it with learned potentials"}, "ground_state": {"method": "r²SCAN", "program": "dft", "energy_above_hull_meV_per_atom": 0, "magnetic_order": "none"}, "notes_on_the_results": {"notes": ["By Löwdin's projections, Sn1's valence shell holds 1.32 s and 2.73 p electrons, of which the p orbital along the axis of Vzz holds 1.01 electrons, and the two across it 0.86 each on average; Sn2's valence shell holds 1.53 s and 3.69 p electrons, of which the p orbital along the axis of Vzz holds 1.21 electrons, and the two across it 1.24 each on average. These counts move charge from anions to cations, so they compare only between sites with like neighbours, and to about 0.03 electron. In our tests an imbalance of under 0.2 electron followed the gradient poorly. In a few test crystals an s electron was worth about +3.6 mm/s of shift, and a p electron −0.4."]}, "run_times": {"this_property": ["r²SCAN single point with electric field gradients, 2 runs (10 atoms): 10 s (768 k-points) and 17 s (1,620 k-points) on 16 vCPUs (AMD EPYC).", "r²SCAN single point (10 atoms, 384 k-points): 33 s on 4 vCPUs (AMD EPYC).", "Together these used 9.4 vCPU-minutes."]}}